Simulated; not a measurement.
{"formula": "Y3ZrFe8", "space_group": "R3m", "property": "electric field gradients and quadrupole couplings", "method": {"name": "r²SCAN", "program": "dft", "known_error": "In our tests on 74 crystals, none a known magnet or with a U, 83 quadrupole couplings lay typically 10% from the measured ones, but small ones can be far off, and in four salts with nearly degenerate d orbitals Fe's Mössbauer splittings were mostly 1.6 to 3 times too large."}, "notes": ["The gradients are for atoms at rest. Vzz is the tensor's principal value of largest size. A coupling is the size of eQVzz/h, for the isotope's tabulated quadrupole moment Q (Stone, IAEA, INDC(NDS)-0833, 2021). A site's number counts its element's sites in the structure's order.", "The gradients are those of the magnetic state, whose order, uneven filling of the orbitals or slight distortion can give a site a gradient or an asymmetry that the structure's symmetry forbids. Where it makes a site's atoms differ, the largest is given. An NQR line leaves out the hyperfine field of that order, which would split it.", "The remaining notes are on the crystal's structure and ground state.", "r²SCAN puts the magnetic metals Cr, Fe and Co too low in energy beside many of their compounds, so one that has been made can seem unstable, most of all where that element is among its competing phases.", "r²SCAN can give a metal moments that are too large, or that the real one lacks, and can choose the wrong order."], "values": {"sites": {"Y1": {"Vzz_1e21_V_per_m2": 1.76, "asymmetry": 0.0}, "Y2": {"Vzz_1e21_V_per_m2": -0.46, "asymmetry": 0.0}, "Y3": {"Vzz_1e21_V_per_m2": -2.17, "asymmetry": 0.0}, "Zr": {"Vzz_1e21_V_per_m2": -0.52, "asymmetry": 0.0, "Vzz_axis": "along c (towards a neighbouring Y)", "isotope": "91Zr", "quadrupole_coupling_size_MHz": 2.23, "highest_NQR_line_MHz": 0.669}, "Fe1": {"Vzz_1e21_V_per_m2": -5.65, "asymmetry": 0.0}, "Fe2": {"Vzz_1e21_V_per_m2": -4.82, "asymmetry": 0.0}, "Fe3": {"Vzz_1e21_V_per_m2": -5.21, "asymmetry": 0.0}, "Fe4": {"Vzz_1e21_V_per_m2": -5.29, "asymmetry": 0.03}}}, "structure": {"cell": {"a": 5.154, "c": 25.287}, "sites": [["Y", "3a", 0, 0, 0], ["Y", "3a", 0, 0, 0.1251], ["Y", "3a", 0, 0, 0.5004], ["Zr", "3a", 0, 0, 0.6252], ["Fe", "3a", 0, 0, 0.3124], ["Fe", "3a", 0, 0, 0.8127], ["Fe", "9b", 0.1659, 0.8341, 0.8975], ["Fe", "9b", 0.1678, 0.8322, 0.3942]], "relaxed_in": "r²SCAN", "starting_structure": "a calculated one from the Alexandria database"}, "ground_state": {"method": "r²SCAN", "program": "dft", "energy_above_hull_meV_per_atom": 44, "magnetic_order": "ferrimagnetic"}, "notes_on_the_results": {"notes": ["At Y1, Y2, Y3, Fe1, Fe2, Fe3 and Fe4, a coarser mesh of k-points may change the gradient by up to a quarter, or by 0.04 × 10²¹ V/m² where it is small."]}, "run_times": {"this_property": ["r²SCAN single point with electric field gradients, 2 runs (12 atoms, spin-polarised): 48 s (500 k-points) and 95 s (1,323 k-points) on 16 vCPUs (AMD EPYC)."]}}